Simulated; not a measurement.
{"formula": "Nd2O2(CN2)", "space_group": "P-3m1", "property": "band gap under pressure", "method": {"name": "r²SCAN, from cells of slightly less and more volume with the shape and atoms relaxed, at 0 K", "program": "our DFT code", "known_error": "In our tests of r²SCAN on nine mostly stiff crystals without moments, the gap's dE/d ln V was on average 1.0 eV from the measured one and its dE/dP 7 meV per GPa, though a soft crystal's error per GPa can be many times that; none of those tests used our PAW files with 4f in the core."}, "notes": ["With 4f held in the core, the band edges are those of the other electrons, and the real crystal may have a 4f level between them.", "The remaining notes are on the crystal's structure and ground state.", "Nd is calculated as trivalent, with its 4f electrons held in the core, so their moment and levels are left out. Its PAW file is pslibrary's, regenerated with an added f projector that was set by agreement with VASP.", "The gap in r²SCAN is usually too narrow, but the 4f levels that are left out, above all Pr's and Tb's, can really lie inside a wide gap, and make the real one narrower still."], "caution": "Some of these results are doubtful; see the notes after them.", "structure": {"cell": {"a": 3.904, "c": 8.341}, "sites": [["Nd", "2d", "1/3", "2/3", 0.3193], ["C", "1a", 0, 0, 0], ["O", "2d", "1/3", "2/3", 0.6034], ["N", "2c", 0, 0, 0.1473]], "relaxed_in": "r²SCAN", "starting_structure": "a calculated one from the Materials Project"}, "values": {"gap_slope_with_pressure_meV_per_GPa": null, "gap_slope_with_log_volume_eV": null, "least_direct_gap_slope_with_log_volume_eV": -1.58, "hydrostatic_bulk_modulus_GPa": 117}, "ground_state": {"method": "r²SCAN", "program": "our DFT code", "energy_above_hull_meV_per_atom": 0, "band_gap_eV": 4.13, "magnetic_order_without_4f_moments": "none"}, "notes_on_the_results": {"notes": ["With 2% less and more volume (steps of 0.02 in ln V), and the shape and atoms relaxed, the pressure changes by +2.44 and −2.23 GPa, which is a bulk modulus of 117 GPa. Each 1% of volume changes a by 0.36% and c by 0.27%.", "The r²SCAN gap changes by +30 meV when squeezed and by −69 meV when stretched. Those make no single slope, as the bottom of the conduction bands moves to another k-point when stretched. The squeezed side alone gives a dE/d ln V of −1.51 eV and the stretched side −3.43, and neither counts as a result.", "The least direct gap changes by +31 meV when squeezed and by −32 meV when stretched, so its dE/d ln V is −1.58 eV and its dE/dP is 13.5 meV per GPa.", "The remaining notes are on the crystal's structure and ground state.", "An estimate puts this formula's other structure higher. It rests on a stored DFT result in VASP's r²SCAN, shifted by a fit to the scale of our DFT code's r²SCAN. Only the shift depends on a structure that a learned potential relaxed."]}, "run_times": {"this_property": ["Our DFT code, r²SCAN relaxation in a fixed cell, 5 runs (7 atoms, 450 k-points): from 11 s (2 steps) to 16 s (5 steps) on 4 vCPUs (AMD EPYC), summing to 70 s.", "Our DFT code, r²SCAN single point with band energies, 3 runs (7 atoms, 108 k-points): from 6 s to 8 s (both of those: bands at 53 k-points) on 4 vCPUs (AMD EPYC), summing to 21 s.", "Together these used 6.1 vCPU-minutes."]}}